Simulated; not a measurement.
{"conductor": "NiAl (CsCl type)", "boundary": "Σ3 (112)[1-10] symmetric tilt boundary", "disorientation_deg": 60.0, "guest": "Mo in place of Al", "series": ["The resistance that guests add to the Σ3 (112)[1-10] symmetric tilt boundary of NiAl (CsCl type)", "The resistance that Mo adds to conductors' grain boundaries"], "method": "Landauer transmission at zero bias between two semi-infinite perfect crystals, from plane-wave PAW DFT in our DFT code, in r²SCAN, PBEsol and LAK (the meta-GGA of Lebeda, Aschebrock and Kümmel), all on one structure. The junction's potential comes from a slab of 86 atoms, with about 15 Å or more of each crystal, k-points that span 38 Å or more, a Gaussian smearing of 0.1 eV and no search for lower electronic states. Each crystal's potential comes from a bulk run of its own. The plane waves fade out smoothly around 480 eV in r²SCAN, 360 eV in PBEsol and 570 eV in LAK. The conductance per area, G, is averaged over the electrons' energies at 300 K, with the atoms at rest, and is summed over 928 inequivalent k-points in r²SCAN, which the program refined. With G₁ and G₂ the perfect crystals' ballistic conductances, the specific resistance is 1/G − (1/G₁ + 1/G₂)/2, a formula that takes the arriving electrons' directions to be randomised. 1 fΩ m² is 10⁻¹⁵ Ω m². Those sizes and methods are of the cell with 4.98 guests per nm². The clean boundary has the same cutoffs, in its own repeat.", "structure_found_by": "The clean boundary is flat, ordered and at 0 K. 1,011 trials on interatomic potentials, ranked by the learned potential PET-MAD, proposed its forms, at the crystal's own composition. r²SCAN relaxed the best in a periodic bicrystal, whose boundaries are about 13 Å apart, and this is the lowest that ended soundly, or the simplest that ties with it. It was then set between two perfect crystals at r²SCAN's lattice, which were held at the offset of that bicrystal's grains, and r²SCAN relaxed the 20 Å between them again, in a slab with about 7 Å or more of each. At 1.24 guests per nm², a learned potential proposed the guest's sites, r²SCAN relaxed 4 of them, and the lowest sound one was taken. Each denser cell starts from that site in a smaller repeat, with no new search, so it needn't be the lowest form at its coverage, and whether it would form wasn't calculated. Every cell was relaxed as a bicrystal with guests at one of its two boundaries, whose grains could part and slide, and then between perfect crystals as the clean one was. The guests are an ordered array, and not a random one. The dilute guest had no moment over 0.1 μB, so no cell has spin.", "tests": "On 15 ordered grain boundaries in 11 conductors, 25 Å of each crystal in the slab changed the resistance by at most 0.5%. Relaxing a region about 10 Å thicker around each of those boundaries changed its resistance by at most 2%. As a second code, SIESTA with TBtrans repeated 200 of our smaller ordered boundaries in PBEsol, on the same structures and by the same formula. Of those, 95 had a guest, and 183 were drawn at random. It gave no result on 2 more. Our DFT code's whole resistance differed from SIESTA's by a median 1.3%, and by at most 20%. In seven null tests, in which the guest was the host's own atom in a shaken supercell, the resistance came within 1.5% of the clean boundary's, and our margin for a real change is twice that. Without the refined run, what the guests add in the main method moved by a median 0.2% of the clean boundary's resistance, and by at most 3%, in 51 cells of 19 cases. A null test at copper's coherent twin was then 3.6% off, so without that run the margin is 7% at a boundary that reflects under a tenth.", "lab_check": "We found no usable measurement of what a known amount of an impurity adds to a boundary's resistance. On elemental metals' clean boundaries this method missed its lab check, as in earlier studies, since real polycrystals resisted up to several times as much.", "the_dilute_site": {"about": "In r²SCAN, PBEsol and RPBE, on r²SCAN's structures, scaled to each method's lattice, at a fixed length and at 0 K. A negative energy favours the boundary over the guest's lowest such site in the bulk. In 20 tests, twice the area moved such an energy by about 0.04 eV on average (3 to 6% of the mean size), and by 0.2 eV at most. The lab check above isn't of these energies.", "sort": "in place of Al", "distance_from_the_boundary's_plane_A": 1.15, "segregation_energy_eV": {"r²SCAN": -0.27, "PBEsol": -0.23, "RPBE": -0.22}}, "by_coverage": [{"guests_per_nm2": 1.24, "guests'_spacing_along_their_rows_and_between_those_A": [9.5, 8.5], "doubts": ["Some of these results are doubtful; see the notes after them."], "results": {"r²SCAN": {"specific_resistance_fOhm_m2": 0.592, "conductance_per_fOhm_m2": 0.6462, "perfect_crystal's_ballistic_conductance_per_fOhm_m2": 1.05, "percent_of_channels_reflected": 38.2, "program's_estimate_of_the_k_sum's_error_in_the_conductance_percent": 0.8}, "PBEsol": {"specific_resistance_fOhm_m2": 0.594, "conductance_per_fOhm_m2": 0.6467, "perfect_crystal's_ballistic_conductance_per_fOhm_m2": 1.05, "percent_of_channels_reflected": 38.4, "program's_estimate_of_the_k_sum's_error_in_the_conductance_percent": 0.8}, "LAK": {"specific_resistance_fOhm_m2": 0.588, "conductance_per_fOhm_m2": 0.6473, "perfect_crystal's_ballistic_conductance_per_fOhm_m2": 1.05, "percent_of_channels_reflected": 38.1, "program's_estimate_of_the_k_sum's_error_in_the_conductance_percent": 0.8}}, "clean_boundary's_specific_resistance_fOhm_m2": {"r²SCAN": 0.291, "PBEsol": 0.281, "LAK": 0.306}, "added_resistance_fOhm_m2": {"r²SCAN": 0.301, "PBEsol": 0.314, "LAK": 0.282}, "added_as_percent_of_the_clean": {"r²SCAN": 104, "PBEsol": 112, "LAK": 92}, "agreement": "All 3 methods with a value have it raise the resistance, by 92% to 112%.", "in_r²SCAN": {"guest's_neighbours_within_1.25_times_its_shortest_bonds_A": {"Ni": [2.48, 2.51, 2.52, 2.52, 2.52, 2.54, 2.54], "Al": [2.54, 2.87, 2.87, 2.91, 2.91, 2.96]}, "widening_over_the_clean_boundary_A": 0.03, "grains'_slide_from_the_start_A": 0.1, "largest_change_in_a_distance_under_3.5_A_from_the_start_A": 0.07, "guest's_Bader_charge_e": "left out, as the program doubted its basins"}, "notes_on_the_results": {"doubts": ["In r²SCAN and PBEsol and LAK this cell or the clean one lacks the second, refined self-consistent run, so their difference is less sure."]}}, {"guests_per_nm2": 2.49, "guests'_spacing_along_their_rows_and_between_those_A": [6.4, 6.3], "doubts": ["Some of these results are doubtful; see the notes after them."], "results": {"r²SCAN": {"specific_resistance_fOhm_m2": 0.833, "conductance_per_fOhm_m2": 0.5592, "perfect_crystal's_ballistic_conductance_per_fOhm_m2": 1.05, "percent_of_channels_reflected": 46.6, "program's_estimate_of_the_k_sum's_error_in_the_conductance_percent": 0.7}, "PBEsol": {"specific_resistance_fOhm_m2": 0.849, "conductance_per_fOhm_m2": 0.5549, "perfect_crystal's_ballistic_conductance_per_fOhm_m2": 1.05, "percent_of_channels_reflected": 47.1, "program's_estimate_of_the_k_sum's_error_in_the_conductance_percent": 0.6}, "LAK": {"specific_resistance_fOhm_m2": 0.814, "conductance_per_fOhm_m2": 0.5648, "perfect_crystal's_ballistic_conductance_per_fOhm_m2": 1.04, "percent_of_channels_reflected": 46.0, "program's_estimate_of_the_k_sum's_error_in_the_conductance_percent": 0.6}}, "clean_boundary's_specific_resistance_fOhm_m2": {"r²SCAN": 0.291, "PBEsol": 0.281, "LAK": 0.306}, "added_resistance_fOhm_m2": {"r²SCAN": 0.542, "PBEsol": 0.568, "LAK": 0.508}, "added_as_percent_of_the_clean": {"r²SCAN": 186, "PBEsol": 203, "LAK": 166}, "agreement": "All 3 methods with a value have it raise the resistance, by 166% to 203%.", "in_r²SCAN": {"guest's_neighbours_within_1.25_times_its_shortest_bonds_A": {"Ni": [2.48, 2.49, 2.52, 2.52, 2.52, 2.52, 2.52], "Al": [2.55, 2.87, 2.87, 2.91, 2.91, 2.95]}, "widening_over_the_clean_boundary_A": 0.06, "grains'_slide_from_the_start_A": 0.17, "largest_change_in_a_distance_under_3.5_A_from_the_start_A": 0.19, "guest's_Bader_charge_e": 0.06}, "notes_on_the_results": {"doubts": ["In r²SCAN and PBEsol and LAK this cell or the clean one lacks the second, refined self-consistent run, so their difference is less sure."]}}, {"guests_per_nm2": 4.98, "guests'_spacing_along_their_rows_and_between_those_A": [4.0, 5.0], "doubts": ["Some of these results are doubtful; see the notes after them."], "results": {"r²SCAN": {"specific_resistance_fOhm_m2": 1.33, "conductance_per_fOhm_m2": 0.4383, "perfect_crystal's_ballistic_conductance_per_fOhm_m2": 1.05, "percent_of_channels_reflected": 58.1, "program's_estimate_of_the_k_sum's_error_in_the_conductance_percent": 0.7}, "PBEsol": {"specific_resistance_fOhm_m2": 1.33, "conductance_per_fOhm_m2": 0.4375, "perfect_crystal's_ballistic_conductance_per_fOhm_m2": 1.05, "percent_of_channels_reflected": 58.3, "program's_estimate_of_the_k_sum's_error_in_the_conductance_percent": 0.7}, "LAK": {"specific_resistance_fOhm_m2": 1.28, "conductance_per_fOhm_m2": 0.4461, "perfect_crystal's_ballistic_conductance_per_fOhm_m2": 1.04, "percent_of_channels_reflected": 57.3, "program's_estimate_of_the_k_sum's_error_in_the_conductance_percent": 0.7}}, "clean_boundary's_specific_resistance_fOhm_m2": {"r²SCAN": 0.291, "PBEsol": 0.281, "LAK": 0.306}, "added_resistance_fOhm_m2": {"r²SCAN": 1.03, "PBEsol": 1.05, "LAK": 0.978}, "added_as_percent_of_the_clean": {"r²SCAN": 356, "PBEsol": 375, "LAK": 320}, "agreement": "All 3 methods with a value have it raise the resistance, by 320% to 375%.", "in_r²SCAN": {"guest's_neighbours_within_1.25_times_its_shortest_bonds_A": {"Ni": [2.46, 2.51, 2.52, 2.52, 2.54, 2.56, 2.56], "Al": [2.57, 2.85, 2.85, 2.9, 2.9, 3.0]}, "widening_over_the_clean_boundary_A": 0.12, "grains'_slide_from_the_start_A": 0.16, "largest_change_in_a_distance_under_3.5_A_from_the_start_A": 0.17, "guest's_Bader_charge_e": 0.06}, "notes_on_the_results": {"doubts": ["In r²SCAN and PBEsol and LAK this cell or the clean one lacks the second, refined self-consistent run, so their difference is less sure."]}}], "the_boundary": {"about": "In r²SCAN, for the clean boundary in the periodic bicrystal. A bond joins unlike atoms within 3.1 Å. An atom is disturbed if its neighbours lie, as a root mean square, over a tenth of the shortest bond from their places in either grain.", "lattice_constants_A": [2.864, 2.864, 2.864], "energy_J_m2": 0.427, "excess_volume_A3_per_A2": 0.12, "repeat's_area_A2": 20.1, "the_boundary's_plane_is": "a mirror", "disturbed_atoms_per_nm2": 29.9, "net_bonds_missing_per_nm2": 10.0, "shortest_distances_A": {"bicrystal": {"Al–Al": 2.61, "Al–Ni": 2.43, "Ni–Ni": 2.52}, "bulk": {"Al–Al": 2.86, "Al–Ni": 2.48, "Ni–Ni": 2.86}}}, "structure_at_4.98_guests_per_nm2": {"guest's_place_among_the_atoms_between_counted_from_0": 15, "repeat_in_the_plane_A": [[4.05, 0.0, 0.0], [0.0, 4.9602, 0.0]], "lower_crystal": {"fills_the_heights_below_A": 2.98, "vectors_A": [[4.05, 0.0, 0.0], [0.0, 4.9602, 0.0], [-2.025, 1.6534, 1.1691]], "atoms_A": [["Ni", 1.013, 3.319, 3.564], ["Al", 1.013, 4.145, 5.902]]}, "atoms_between_A": [["Al", 1.013, 0.835, 3.562], ["Ni", 1.013, 3.31, 3.571], ["Al", 3.038, 2.492, 4.736], ["Ni", 3.038, 0.016, 4.729], ["Al", 1.013, 4.149, 5.899], ["Ni", 1.013, 1.668, 5.9], ["Ni", 3.037, 3.312, 7.065], ["Al", 3.037, 0.833, 7.08], ["Ni", 1.012, 0.007, 8.23], ["Al", 1.012, 2.483, 8.243], ["Al", 3.037, 4.127, 9.402], ["Ni", 3.037, 1.657, 9.434], ["Ni", 1.012, 3.318, 10.583], ["Al", 1.012, 0.826, 10.631], ["Ni", 3.037, 4.867, 11.687], ["Mo", 3.037, 2.409, 11.859], ["Al", 1.012, 4.122, 13.036], ["Ni", 1.012, 1.621, 13.126], ["Ni", 3.038, 0.164, 14.228], ["Al", 3.038, 2.625, 14.419], ["Al", 1.013, 0.962, 15.481], ["Ni", 1.013, 3.493, 15.498], ["Al", 3.038, 4.315, 16.64], ["Ni", 3.038, 1.815, 16.68], ["Al", 1.013, 2.651, 17.824], ["Ni", 1.013, 0.172, 17.852], ["Ni", 3.038, 3.475, 18.986], ["Al", 3.038, 0.993, 19.004], ["Al", 1.013, 4.293, 20.173], ["Ni", 1.013, 1.813, 20.164], ["Al", 3.038, 2.644, 21.334], ["Ni", 3.038, 0.163, 21.34], ["Al", 1.013, 0.99, 22.507], ["Ni", 1.013, 3.467, 22.503]], "upper_crystal": {"fills_the_heights_above_A": 23.093, "vectors_A": [[-4.05, 0.0, 0.0], [0.0, -4.9602, 0.0], [2.025, -1.6534, 1.1691]], "atoms_A": [["Ni", 1.013, 5.13, 17.832], ["Al", 1.013, 4.303, 20.17]]}}, "run_times": ["r²SCAN relaxation between two leads, in our DFT code (58 atoms): 12 s on one H200.", "r²SCAN relaxation of a bicrystal and its third vector, in our DFT code, 2 runs (88 to 176 atoms): 45 to 115 s each on 32 vCPUs (AMD EPYC).", "r²SCAN relaxation of a bicrystal and its third vector, in our DFT code, 2 runs (88 to 176 atoms): 11 s each on one H200.", "r²SCAN relaxation between two leads, in our DFT code, 3 runs (58 to 232 atoms): 77 to 383 s each on 32 vCPUs (AMD EPYC, Intel Xeon).", "r²SCAN transmission in our DFT code, 2 runs (86 to 344 atoms): 40 to 184 s each on one H100.", "PBEsol transmission in our DFT code, 2 runs (86 to 344 atoms): 56 to 128 s each on one H100.", "LAK transmission in our DFT code, 2 runs (86 to 344 atoms): 76 to 222 s each on one H100.", "PBEsol transmission in our DFT code, 2 runs (86 to 172 atoms): 1,078 to 1,304 s each on 32 vCPUs (AMD EPYC, Intel Xeon).", "LAK transmission in our DFT code, 2 runs (86 to 172 atoms): 248 to 2,454 s each on 32 vCPUs (AMD EPYC, Intel Xeon).", "r²SCAN transmission in our DFT code, 2 runs (86 to 172 atoms): 795 to 1,040 s each on 32 vCPUs (AMD EPYC, Intel Xeon).", "r²SCAN relaxation of a bicrystal and its third vector, in our DFT code, 2 runs (44 atoms): 21 to 39 s each on 16 vCPUs (AMD EPYC)."]}